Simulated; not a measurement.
{"formula": "CdZn3Se4", "space_group": "P-4m2", "property": "point defect", "of": {"defect": "interstitial H"}, "method": {"name": "HSE06 supercell at one k-point, with the atoms held where r²SCAN+rVV10 left them after a search in PBEsol, and corrected for its size", "program": "VASP 6.6.1, with our DFT code for the band gap and the permittivities, and pydefect 0.10.1 for the correction", "known_error": "Hydrogen's levels were 0.09 eV from measured ones on average in eight semiconductors."}, "notes": ["Charges from +1 to −1 were calculated, in a supercell of 64 atoms whose images lie 11.5 Å apart. There, at one mean-value k-point, away from Γ, VASP relaxed twelve defect structures with PBEsol, and then, with r²SCAN+rVV10, the best at each charge that the defect held. A relaxation stops, often at its first step in the second functional, once it is predicted to gain under 4 meV more in the first or 8 meV in the second, and that gain is counted. One that runs out of steps may have up to 50 meV left. The size correction (after Kumagai and Oba) uses a static permittivity of 9.5 to 9.6 by axis.", "Only its likeliest places were calculated, so a lower one may have been missed. Only the nearest neighbours are listed, so longer bonds may be left out.", "The remaining notes are on the crystal's structure and ground state.", "The gap in r²SCAN+rVV10 is typically 20 to 30% too narrow, by our tests."], "values": {"host_band_gap_eV": 2.11, "stable_charges": [1, -1], "transition_levels": [{"charges": "+1/-1", "above_valence_band_eV": 1.66, "below_conduction_band_eV": 0.44}]}, "structure": {"cell": {"a": 4.051, "c": 11.604}, "sites": [["Cd", "1a", 0, 0, 0], ["Zn", "1d", 0, 0, 0.5], ["Zn", "2f", 0.5, 0.5, 0.2616], ["Se", "2g", 0, 0.5, 0.1432], ["Se", "2g", 0, 0.5, 0.6192]], "relaxed_in": "r²SCAN+rVV10", "starting_structure": "a calculated one from the Alexandria database"}, "ground_state": {"method": "r²SCAN+rVV10", "program": "our DFT code", "energy_above_hull_meV_per_atom": 10, "magnetic_order": "none"}, "notes_on_the_results": {"notes": ["VASP then ran HSE06 on three of the defect's structures and on the perfect cell, with the atoms held. Those are the states that were stable in r²SCAN or might become so, and the hybrid hasn't tested any other charge. The valence-band top is the perfect cell's highest level, moved by r²SCAN's step from its k-point to the true top, and the gap of 2.1 eV is HSE06's by our DFT code.", "As the Fermi level rises through the gap, the defect's charge goes from +1 to −1. (+1/−1) lies 1.66 eV above the valence-band top and 0.44 eV below the conduction-band bottom. It takes more than one electron at once (negative U), and there the charge 0 lies 0.42 eV higher by a hydrogen-like estimate.", "Counting from the valence-band top, the study from r²SCAN+rVV10's energies, in the same gap, has (+1/−1) at 1.51 eV.", "At a charge of +1, it has 1 Se at 1.49 Å. At a charge of −1, it has 2 Zn at 1.70 to 1.76 Å."]}, "run_times": {"this_property": ["Our DFT code, r²SCAN single point, 2 runs (8 atoms): 9 s (50 k-points) and 14 s (196 k-points) on 4 vCPUs (AMD EPYC).", "Our DFT code, r²SCAN single point with band energies, 3 runs (8 atoms): from 7 s (50 k-points, bands at 3 k-points) to 16 s (50 k-points, bands at 58 k-points) on 4 vCPUs (AMD EPYC), summing to 33 s.", "Our DFT code, HSE06 single point (8 atoms, 50 k-points): 25 s on 16 vCPUs (AMD EPYC).", "Our DFT code, r²SCAN DFPT Γ-point phonons, permittivity and Born charges with their ground state (8 atoms, 100 k-points, 324-point k-mesh for the density and further k-points of its own for the field's response): 54 s on 16 vCPUs (AMD EPYC).", "pydefect, finite-size charge corrections, 14 runs: 2 to 3 s each on 4 vCPUs, summing to 35 s.", "Its runs, timed or not, include those on the perfect crystal, and the semilocal search for the defect's structures."]}}